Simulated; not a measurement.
{"material": "amorphous SiO₂/largely crystalline HfO₂ with an oxide layer of 75% Sm and 25% P", "family": "dipole layers between amorphous silica and largely crystalline hafnia", "design": {"dopant": "Sm", "codopant": "P", "share": 25}, "added_cations_1e14_per_cm2": {"P": 1.81, "Sm": 5.44}, "method": "Learned potentials made this structure. NEP89 quenched the two films, and PET-MAD relaxed them, and then, with every mass set to 25 u, melted the middle of the stack at 5000 K, held it at 3200 K for 4.5 ps, cooled it to 1400 K in 9 ps and then to 100 K, and relaxed it. r²SCAN in our DFT code at 500 eV (PAW, Γ point, dipole correction) then relaxed it for up to 12 steps, towards 0.12 eV/Å. Atoms tagged 0 stayed where the potentials put them, and those tagged 2 moved as one body. The undoped stacks' and crystalline oxides' values were calculated beforehand in our DFT code, with the same PAW files. A threshold shift is the vacuum step of a blank, which is the same stack with a layer of HfO₂, less this stack's. The learned potential is poor for open 4f shells, so it melted Y in place of Sm, and only the DFT relaxation tells the two apart. There Sm is trivalent, with its 4f electrons held in the core, so their levels are left out of the gap. In trials with P alone, no chain of bonds joined the silica to the hafnia in 3 of 16 cells. The shift of such a cell is that of two separate faces with the oxide between them, and not of a bonded gate stack.", "check_against_measurements": "This method missed its check: for six elements, differences between mean shifts were 0.32 V off, where 0.25 was allowed and predicting no change gives 0.44. That supports a large change's direction, and not its size. The other quantities are unchecked. No measured shift was compared for P. No measured shift was compared for Sm.", "limits": "There is no silicon channel, gate metal or fixed charge, and the layer was put at the interface by hand. The potentials have no explicit long-range electrostatics. PET-MAD's energies favour large dipoles more than r²SCAN's do, so it probably exaggerates differences between layers. The slab's free faces can set its gap. The melt's height is fixed by an assumed volume for each oxide, which the added thickness mostly repeats.", "note": "This is one small glass. Its step scatters from glass to glass by 0.6 to 1.2 V, depending on the layer, so only the mean of many is a prediction. A state's shares are as our DFT code divides it among the atoms, and another division would give other shares.", "caution": "Some of these results are doubtful; see the notes after them.", "zero_of_the_shifts": "The blank only adds HfO₂ to HfO₂, which should shift nothing, yet its vacuum step lies 0.26 ± 0.05 V from that of the stack with no layer, for an unknown cause. So the zero of these shifts is unsure by about that much, and those from the blank were mostly more negative than the measured ones.", "threshold_shift_of_all_cells_V": {"mean": -0.531, "standard_error": 0.08, "cells": 126, "mean_from_the_stack_with_no_layer": -0.278}, "r2SCAN": {"vacuum_step_hafnia_less_silica_eV": -0.944, "slab_gap_eV": 4.452, "highest_filled_state_shares": {"O": 0.96, "Si": 0.0, "Hf": 0.03, "P": 0.0, "Sm": 0.02}, "lowest_empty_state_shares": {"O": 0.39, "Si": 0.0, "Hf": 0.61, "P": 0.0, "Sm": 0.0}, "threshold_shift_V": -0.627, "largest_force_left_eV_per_angstrom": 0.109, "dopants": {"P": {"effective_coordination_number": 3.86, "oxygen_bond_angstrom": 1.535, "share_of_its_oxygens_on_Si": 0.0, "share_of_its_oxygens_on_Hf": 0.29}, "Sm": {"effective_coordination_number": 5.39, "oxygen_bond_angstrom": 2.329, "share_of_its_oxygens_on_Si": 0.07, "share_of_its_oxygens_on_Hf": 0.74}}, "Si_O_Si_bridges": 47, "oxygens_on_one_Si": 2, "O_O_bonds": 0}, "structure_from_the_learned_potentials": {"cell_angstrom": [10.5, 10.5, 30.0], "elements": "O Si Si O O Si Si O O Si O O O O O O Si Si O O O O O Si O O O O O Si O O Si Si Si O O O O O Si O Si O O Si O Si O O O O O O Si Si Si O Si O Si O O O O O Si Si Si O O O O O O O Hf O O Hf Hf O Hf O Hf O O Hf O O O Hf O O Hf O Hf O O Hf O O O O Hf O O O Hf Hf O O O Hf O Hf O Hf O O O Hf O Hf O Hf O O O Hf O O Hf O O Hf O Hf O O O Hf O O P O O O O Sm O O P O Sm Sm O O O Sm Sm Sm O O O O", "tags": "0111011010010010000011001111000001011000110100110100011000110100110110001221211212112121121222211112112222122112222121112112211212111221221121221111111111111111111111", "positions_angstrom": [[3.617, 1.126, 7.538], [0.271, 0.67, 11.725], [7.915, 0.557, 12.028], [7.973, 0.74, 10.402], [2.63, 7.328, 5.712], [7.041, 5.542, 11.71], [3.126, 1.363, 11.623], [6.095, 4.151, 5.949], [7.226, 6.668, 12.909], [1.507, 3.139, 6.334], [9.418, 0.23, 6.166], [1.966, 8.44, 10.034], [2.141, 4.634, 6.095], [0.182, 6.115, 6.158], [6.091, 2.867, 10.313], [10.441, 2.784, 6.002], [6.279, 2.517, 6.139], [1.749, 6.162, 6.488], [7.219, 9.412, 7.017], [8.988, 1.961, 8.088], [3.609, 10.356, 11.835], [9.412, 0.969, 12.588], [2.459, 2.173, 5.438], [8.832, 9.543, 7.118], [6.431, 4.213, 12.485], [4.756, 8.14, 11.341], [8.481, 7.822, 10.95], [2.344, 8.013, 12.493], [9.32, 8.074, 6.722], [2.61, 7.685, 8.807], [4.846, 8.746, 6.478], [6.202, 2.205, 7.738], [6.778, 5.261, 6.939], [8.18, 8.055, 12.567], [9.443, 6.507, 7.094], [0.005, 1.202, 10.203], [6.772, 1.595, 12.545], [1.699, 2.822, 7.929], [9.465, 6.393, 8.725], [7.808, 2.2, 5.687], [1.168, 8.172, 11.4], [6.009, 6.065, 10.593], [3.26, 8.761, 6.255], [0.287, 6.827, 11.088], [5.09, 1.649, 5.422], [9.194, 1.832, 6.464], [2.934, 1.655, 10.045], [3.776, 8.84, 12.407], [9.324, 9.931, 8.617], [8.503, 5.286, 10.992], [3.969, 6.852, 9.121], [2.619, 8.9, 7.733], [6.53, 4.688, 8.439], [0.368, 9.543, 11.718], [5.852, 2.759, 11.901], [3.077, 2.262, 8.565], [6.088, 8.315, 7.385], [6.265, 6.781, 6.894], [9.343, 6.562, 10.352], [1.612, 1.432, 12.273], [3.602, 1.123, 5.908], [4.267, 2.427, 12.206], [8.343, 5.433, 6.594], [1.749, 6.509, 8.095], [7.527, 9.559, 12.54], [9.315, 7.91, 13.671], [5.746, 3.326, 8.816], [9.182, 0.885, 9.315], [5.21, 7.353, 10.039], [5.972, 8.356, 9.017], [3.092, 10.142, 5.405], [4.138, 3.494, 8.666], [4.46, 2.66, 17.822], [0.258, 7.948, 22.572], [0.306, 9.7, 24.526], [4.405, 9.405, 20.135], [1.672, 9.698, 23.052], [9.721, 9.359, 16.921], [3.69, 1.001, 15.043], [6.921, 2.691, 23.07], [0.15, 7.95, 20.43], [5.51, 0.946, 22.582], [6.506, 2.985, 17.872], [1.364, 2.723, 20.888], [9.513, 4.442, 24.162], [9.524, 4.086, 15.263], [8.365, 9.696, 24.592], [10.455, 4.334, 20.469], [6.798, 6.155, 20.955], [8.032, 4.441, 22.783], [8.386, 4.083, 17.812], [6.921, 6.192, 23.07], [3.108, 9.696, 24.586], [8.367, 6.195, 24.592], [1.672, 2.697, 23.049], [7.186, 7.947, 18.85], [5.727, 7.883, 20.364], [3.498, 4.143, 19.843], [1.438, 6.276, 15.779], [6.924, 9.693, 23.066], [1.372, 9.723, 20.993], [6.741, 9.716, 20.955], [5.551, 2.691, 24.542], [5.505, 4.441, 22.584], [1.671, 6.198, 23.052], [2.787, 7.948, 22.768], [9.466, 6.231, 19.772], [8.035, 7.943, 22.778], [9.511, 7.944, 24.162], [5.303, 4.657, 20.556], [9.532, 1.646, 17.132], [5.507, 7.937, 22.583], [8.366, 2.691, 24.595], [9.513, 0.945, 24.161], [5.552, 6.19, 24.542], [2.666, 9.89, 19.345], [0.255, 4.447, 22.57], [5.543, 0.817, 20.396], [6.676, 1.053, 18.658], [9.522, 9.73, 19.958], [0.308, 2.697, 24.527], [2.591, 2.682, 18.823], [6.174, 2.728, 20.81], [4.254, 4.445, 24.164], [5.55, 9.694, 24.533], [10.195, 3.445, 16.964], [1.259, 6.155, 20.927], [2.789, 0.946, 22.766], [9.331, 2.674, 20.352], [4.254, 7.944, 24.164], [4.273, 6.454, 20.656], [1.544, 9.357, 15.231], [10.456, 1.044, 20.518], [2.785, 4.45, 22.768], [0.307, 6.195, 24.528], [3.528, 9.65, 15.472], [0.26, 0.951, 22.57], [4.255, 0.944, 24.162], [1.738, 2.584, 16.816], [0.882, 4.216, 18.709], [8.038, 0.944, 22.775], [7.934, 6.09, 18.429], [3.108, 2.697, 24.578], [3.108, 6.198, 24.583], [5.099, 7.457, 16.883], [3.158, 5.079, 17.182], [2.864, 10.078, 17.417], [4.394, 8.856, 13.852], [5.364, 8.902, 16.5], [0.816, 0.394, 16.68], [4.601, 7.335, 18.331], [3.374, 4.945, 14.73], [2.868, 5.806, 15.861], [8.803, 6.496, 16.696], [8.138, 9.866, 18.252], [2.728, 6.125, 19.17], [3.757, 7.176, 15.978], [6.227, 4.797, 18.769], [1.189, 0.945, 18.933], [3.914, 2.965, 15.742], [7.681, 5.059, 15.299], [10.371, 7.832, 15.535], [6.159, 6.436, 16.53], [6.272, 3.412, 15.962], [3.611, 1.225, 19.869], [1.553, 8.066, 19.043]]}, "structure_after_r2SCAN": {"cell_angstrom": [10.5, 10.5, 30.0], "elements": "O Si Si O O Si Si O O Si O O O O O O Si Si O O O O O Si O O O O O Si O O Si Si Si O O O O O Si O Si O O Si O Si O O O O O O Si Si Si O Si O Si O O O O O Si Si Si O O O O O O O Hf O O Hf Hf O Hf O Hf O O Hf O O O Hf O O Hf O Hf O O Hf O O O O Hf O O O Hf Hf O O O Hf O Hf O Hf O O O Hf O Hf O Hf O O O Hf O O Hf O O Hf O Hf O O O Hf O O P O O O O Sm O O P O Sm Sm O O O Sm Sm Sm O O O O", "tags": "0111011010010010000011001111000001011000110100110100011000110100110110001221211212112121121222211112112222122112222121112112211212111221221121221111111111111111111111", "positions_angstrom": [[3.617, 1.126, 7.538], [0.264, 0.695, 11.722], [7.899, 0.605, 12.007], [7.967, 0.765, 10.386], [2.63, 7.328, 5.712], [7.011, 5.569, 11.691], [3.09, 1.419, 11.591], [6.095, 4.151, 5.949], [7.173, 6.742, 12.848], [1.507, 3.139, 6.334], [9.418, 0.23, 6.166], [1.969, 8.437, 10.04], [2.141, 4.634, 6.095], [0.182, 6.115, 6.158], [6.116, 2.84, 10.287], [10.441, 2.784, 6.002], [6.279, 2.517, 6.139], [1.749, 6.162, 6.488], [7.219, 9.412, 7.017], [8.988, 1.961, 8.088], [3.556, 10.398, 11.674], [9.397, 1.0, 12.573], [2.459, 2.173, 5.438], [8.832, 9.543, 7.118], [6.364, 4.249, 12.416], [4.736, 8.154, 11.365], [8.513, 7.872, 10.932], [2.368, 8.115, 12.541], [9.32, 8.074, 6.722], [2.61, 7.685, 8.807], [4.846, 8.746, 6.478], [6.202, 2.205, 7.738], [6.778, 5.261, 6.939], [8.146, 8.105, 12.528], [9.443, 6.507, 7.094], [0.006, 1.191, 10.193], [6.755, 1.631, 12.531], [1.699, 2.822, 7.929], [9.465, 6.393, 8.725], [7.808, 2.2, 5.687], [1.198, 8.201, 11.421], [6.008, 6.096, 10.559], [3.26, 8.761, 6.255], [0.296, 6.859, 11.124], [5.09, 1.649, 5.422], [9.194, 1.832, 6.464], [2.854, 1.697, 10.028], [3.796, 8.967, 12.403], [9.324, 9.931, 8.617], [8.499, 5.332, 11.019], [3.969, 6.852, 9.121], [2.619, 8.9, 7.733], [6.53, 4.688, 8.439], [0.368, 9.561, 11.753], [5.832, 2.784, 11.866], [3.077, 2.262, 8.565], [6.088, 8.315, 7.385], [6.265, 6.781, 6.894], [9.361, 6.585, 10.359], [1.59, 1.474, 12.274], [3.602, 1.123, 5.908], [4.243, 2.478, 12.127], [8.343, 5.433, 6.594], [1.749, 6.509, 8.095], [7.512, 9.605, 12.507], [9.187, 7.911, 13.728], [5.746, 3.326, 8.816], [9.181, 0.886, 9.308], [5.192, 7.382, 10.05], [5.972, 8.356, 9.017], [3.092, 10.142, 5.405], [4.138, 3.494, 8.666], [4.759, 3.494, 17.733], [0.495, 8.861, 22.52], [0.543, 10.612, 24.474], [4.66, 10.298, 20.083], [1.909, 10.61, 22.999], [10.003, 10.231, 16.634], [3.895, 1.717, 14.94], [7.158, 3.604, 23.018], [0.39, 8.864, 20.383], [5.747, 1.858, 22.529], [6.807, 3.868, 17.785], [1.641, 3.613, 20.843], [9.75, 5.354, 24.11], [10.009, 4.93, 15.264], [8.602, 10.608, 24.54], [10.76, 5.244, 20.424], [7.069, 7.057, 20.889], [8.269, 5.353, 22.731], [8.657, 4.981, 17.699], [7.158, 7.104, 23.018], [3.345, 10.608, 24.534], [8.604, 7.108, 24.54], [1.909, 3.609, 22.997], [7.494, 8.834, 18.816], [5.998, 8.794, 20.307], [3.792, 5.007, 19.794], [1.803, 7.108, 16.029], [7.161, 10.606, 23.013], [1.65, 10.637, 20.935], [6.997, 10.624, 20.904], [5.788, 3.604, 24.49], [5.742, 5.353, 22.531], [1.908, 7.11, 22.999], [3.024, 8.861, 22.715], [9.743, 7.098, 19.754], [8.273, 8.856, 22.726], [9.748, 8.856, 24.109], [5.573, 5.55, 20.506], [9.794, 2.478, 17.142], [5.744, 8.849, 22.531], [8.603, 3.603, 24.543], [9.75, 1.857, 24.108], [5.789, 7.102, 24.49], [2.936, 10.78, 19.266], [0.493, 5.359, 22.518], [5.816, 1.722, 20.345], [6.922, 1.97, 18.604], [9.826, 10.639, 19.855], [0.545, 3.61, 24.475], [2.921, 3.573, 18.738], [6.463, 3.621, 20.8], [4.491, 5.358, 24.112], [5.788, 10.606, 24.481], [10.503, 4.276, 16.998], [1.527, 7.069, 20.882], [3.026, 1.858, 22.713], [9.648, 3.585, 20.222], [4.491, 8.857, 24.112], [4.548, 7.344, 20.59], [1.879, 10.074, 15.038], [10.772, 1.954, 20.438], [3.022, 5.362, 22.716], [0.544, 7.108, 24.476], [3.83, 10.357, 15.366], [0.497, 1.864, 22.518], [4.493, 1.856, 24.11], [2.04, 3.471, 16.744], [1.206, 5.121, 18.656], [8.275, 1.856, 22.723], [8.188, 6.962, 18.429], [3.346, 3.609, 24.526], [3.346, 7.111, 24.531], [5.464, 8.319, 16.854], [3.646, 5.814, 17.097], [3.163, 10.789, 17.307], [4.487, 9.261, 13.782], [5.736, 9.736, 16.381], [1.174, 1.249, 16.475], [4.961, 8.261, 18.297], [3.594, 5.872, 14.625], [3.223, 6.627, 15.872], [9.159, 7.39, 16.756], [8.434, 10.802, 18.068], [2.979, 7.026, 19.037], [4.104, 7.991, 16.01], [6.506, 5.648, 18.725], [1.513, 1.832, 18.836], [4.242, 3.797, 15.594], [8.11, 5.956, 15.226], [10.654, 8.55, 15.4], [6.523, 7.292, 16.54], [6.592, 4.222, 15.869], [3.898, 2.107, 19.782], [1.751, 9.002, 18.978]]}, "notes_on_the_results": {"known_limit": "Where our DFT code holds a lanthanide's 4f shell in the core, it uses pslibrary's PAW files with an added f projector. That projector was set by agreement with VASP, so a repeat in VASP isn't wholly independent. "}, "run_times": ["melt and quench of 2 cells with the learned potential PET-MAD, 64 runs (166 atoms): 2,978 to 6,451 s each on 4 vCPUs (AMD EPYC, Intel Xeon).", "r²SCAN relaxation in our DFT code, 128 runs (166 atoms): 169 to 1,270 s each on 16 vCPUs (AMD EPYC, Intel Xeon).", "HSE06 single point in our DFT code, 3 runs (166 atoms): 434 to 578 s each on 16 vCPUs (AMD EPYC)."]}